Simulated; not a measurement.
{"formula": "KLiCeO3", "space_group": "P2_1/m", "property": "spin–orbit splittings at the band edges", "method": {"name": "r²SCAN with spin–orbit coupling", "program": "dft", "known_error": "In our tests on 11 semiconductors with no atom heavier than tellurium, r²SCAN's split-off energies were typically 5% under the measured ones (in Carrier and Wei, arXiv:cond-mat/0403409), while its gaps are usually too narrow, and its spin splittings have had only one test against measurement (Sakano et al., arXiv:1205.3005)."}, "notes": ["The bands, and so the gap, were made self-consistent with spin–orbit coupling, with no atom moved.", "The crystal has an inversion, which with time reversal keeps every level twofold, so no band's spins are split.", "Coordinates of k are in the reciprocal axes of the conventional cell.", "The remaining notes are on the crystal's structure and ground state.", "The gap in r²SCAN is typically 20 to 30% too narrow, by our tests."], "values": {"r²SCAN_gap_without_the_coupling_eV": 2.58, "r²SCAN_gap_with_the_coupling_eV": 2.5, "valence_top_at": "near k = (0.5, 0.44, −0.03)", "conduction_bottom_at": "zone-boundary point k = (0.5, 0, −0.5)", "valence_spin_splitting_meV": 0, "valence_spin_splitting_coefficient_α_eV_Å": 0, "conduction_spin_splitting_meV": 0, "conduction_spin_splitting_coefficient_α_eV_Å": 0}, "structure": {"cell": {"a": 7.43, "b": 3.558, "c": 7.563, "beta": 104.06}, "sites": [["K", "2e", 0.2405, 0.25, 0.1948], ["Li", "2e", 0.5923, 0.25, 0.0723], ["Ce", "2e", 0.1699, 0.25, 0.6733], ["O", "2e", 0.4529, 0.25, 0.8279], ["O", "2e", 0.8535, 0.25, 0.5329], ["O", "2e", 0.8578, 0.25, 0.1536]], "relaxed_in": "r²SCAN", "starting_structure": "a calculated one from the Alexandria database"}, "ground_state": {"method": "r²SCAN", "program": "dft", "energy_above_hull_meV_per_atom": 38, "magnetic_order": "none"}, "notes_on_the_results": {"notes": ["Without the coupling, neither edge is a threefold level that lies clear of the other bands, so no split-off energy is given."]}, "run_times": {"this_property": ["r²SCAN+SOC single point with band energies (12 atoms, 48 k-points, with a search for the band edges over many further k-points): 13 s on 16 vCPUs (Intel Xeon)."]}}